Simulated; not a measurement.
{"material": "amorphous SiO₂/largely crystalline HfO₂ with an oxide layer of 75% P and 25% Sr", "family": "dipole layers between amorphous silica and largely crystalline hafnia", "design": {"dopant": "Sr", "codopant": "P", "share": 75}, "added_cations_1e14_per_cm2": {"P": 5.44, "Sr": 1.81}, "method": "Learned potentials made this structure. NEP89 quenched the two films, and PET-MAD relaxed them, and then, with every mass set to 25 u, melted the middle of the stack at 5000 K, held it at 3200 K for 4.5 ps, cooled it to 1400 K in 9 ps and then to 100 K, and relaxed it. r²SCAN at 500 eV (PAW, Γ point, dipole correction) then relaxed it for up to 12 steps, towards 0.12 eV/Å. Atoms tagged 0 stayed where the potentials put them, and those tagged 2 moved as one body. The undoped stacks' and crystalline oxides' values were calculated beforehand in the DFT code, with the same PAW files. A threshold shift is the vacuum step of a blank, which is the same stack with a layer of HfO₂, less this stack's. In trials with P alone, no chain of bonds joined the silica to the hafnia in 3 of 16 cells. The shift of such a cell is that of two separate faces with the oxide between them, and not of a bonded gate stack.", "check_against_measurements": "This method missed its check: for six elements, differences between mean shifts were 0.32 V off, where 0.25 was allowed and predicting no change gives 0.44. That supports a large change's direction, and not its size. The other quantities are unchecked. No measured shift was compared for P. Measured with Sr alone, in other stacks: the most negative of five caps of unknown dose (Kirsch et al., Applied Physics Letters, 2008), whose shifts were 0.25 to 0.6 V in size (Sivasubramani et al., VLSI Symposium 2007).", "limits": "There is no silicon channel, gate metal or fixed charge, and the layer was put at the interface by hand. The potentials have no explicit long-range electrostatics. PET-MAD's energies favour large dipoles more than r²SCAN's do, so it probably exaggerates differences between layers. The slab's free faces can set its gap. The melt's height is fixed by an assumed volume for each oxide, which the added thickness mostly repeats.", "note": "This is one small glass. Its step scatters from glass to glass by 0.6 to 1.2 V, depending on the layer, so only the mean of many is a prediction. A state's shares are as the DFT code divides it among the atoms, and another division would give other shares.", "zero_of_the_shifts": "The blank only adds HfO₂ to HfO₂, which should shift nothing, yet its vacuum step lies 0.26 ± 0.05 V from that of the stack with no layer, for an unknown cause. So the zero of these shifts is unsure by about that much, and those from the blank were mostly more negative than the measured ones.", "threshold_shift_of_all_cells_V": {"mean": -0.526, "standard_error": 0.096, "cells": 126, "mean_from_the_stack_with_no_layer": -0.262}, "r2SCAN": {"vacuum_step_hafnia_less_silica_eV": 0.824, "slab_gap_eV": 3.18, "highest_filled_state_shares": {"O": 0.95, "Si": 0.0, "Hf": 0.05, "P": 0.0, "Sr": 0.0}, "lowest_empty_state_shares": {"O": 0.71, "Si": 0.28, "Hf": 0.0, "P": 0.01, "Sr": 0.0}, "threshold_shift_V": -2.505, "largest_force_left_eV_per_angstrom": 0.079, "dopants": {"P": {"effective_coordination_number": 3.86, "oxygen_bond_angstrom": 1.537, "share_of_its_oxygens_on_Si": 0.27, "share_of_its_oxygens_on_Hf": 0.41}, "Sr": {"effective_coordination_number": 5.74, "oxygen_bond_angstrom": 2.552, "share_of_its_oxygens_on_Si": 0.0, "share_of_its_oxygens_on_Hf": 0.62}}, "Si_O_Si_bridges": 45, "oxygens_on_one_Si": 6, "O_O_bonds": 0}, "structure_from_the_learned_potentials": {"cell_angstrom": [10.5, 10.5, 30.0], "elements": "O O Si O O Si O Si Si O O O Si O O O O O O O O O O Si O O O O O Si Si O Si Si O O O O Si O O O O Si Si O Si Si Si O O Si Si O Si O O O Si O O O Si O Si O O Si O O O Si O O Hf O O O Hf O Hf O O O O O O Hf O O Hf O O O O O Hf O Hf O Hf O Hf O Hf Hf O Hf Hf Hf O Hf O O Hf O O Hf O Hf O Hf O O O O O O O O Hf Hf O Hf O O O O Hf O Hf O O O O P P P O P Sr O O O O P O P O O O O O O Sr O O O O", "tags": "1011100100000111101111000110011001011110001000101000001011010010000110101212212112111221121111211222112222122221212121221122122111121112222112121111111111111111111111111", "positions_angstrom": [[6.626, 7.842, 11.248], [4.267, 9.809, 8.748], [2.216, 1.02, 11.896], [9.931, 3.421, 13.63], [0.785, 1.786, 11.989], [1.011, 0.326, 6.7], [6.202, 9.382, 6.827], [7.776, 0.306, 11.891], [4.406, 6.244, 7.169], [1.91, 1.123, 5.599], [3.037, 5.492, 7.56], [6.726, 3.792, 5.14], [10.164, 8.204, 6.588], [1.05, 6.63, 10.115], [8.928, 1.015, 12.787], [2.256, 10.137, 12.676], [8.952, 3.209, 11.346], [7.624, 4.59, 7.558], [2.446, 8.73, 10.153], [3.286, 9.226, 14.91], [2.767, 3.755, 11.728], [2.607, 0.803, 10.332], [8.337, 10.475, 7.818], [10.288, 6.881, 9.129], [7.386, 8.302, 8.866], [1.827, 4.146, 9.373], [8.456, 9.668, 10.933], [5.408, 3.419, 7.421], [9.9, 5.67, 8.123], [3.067, 8.914, 13.347], [6.166, 8.548, 12.634], [10.489, 1.35, 7.406], [3.357, 1.663, 6.126], [1.931, 4.885, 10.853], [8.288, 2.269, 6.486], [0.693, 5.088, 12.037], [3.121, 6.051, 10.952], [0.038, 5.656, 14.782], [7.93, 8.23, 10.355], [9.252, 4.658, 5.636], [2.946, 2.609, 7.407], [0.332, 9.541, 5.974], [4.573, 8.531, 12.807], [2.288, 4.052, 7.735], [7.985, 3.82, 6.167], [8.599, 2.178, 9.122], [7.76, 2.727, 10.354], [4.647, 9.438, 7.206], [2.766, 10.066, 9.288], [0.233, 6.815, 5.953], [1.908, 10.267, 7.925], [6.268, 4.406, 8.411], [8.918, 1.454, 7.724], [4.84, 5.424, 5.803], [10.19, 5.005, 13.334], [10.433, 8.205, 8.202], [2.153, 7.725, 12.63], [6.646, 3.819, 9.877], [7.622, 9.087, 7.481], [9.126, 7.146, 10.26], [4.16, 0.255, 6.353], [5.475, 5.844, 8.378], [9.812, 2.332, 12.439], [4.175, 7.852, 6.959], [10.364, 5.351, 6.591], [8.543, 8.26, 6.428], [1.026, 4.237, 6.734], [2.248, 7.411, 11.027], [5.624, 5.597, 19.286], [4.233, 2.712, 5.209], [7.011, 1.475, 11.059], [5.255, 3.833, 5.825], [4.292, 5.877, 15.015], [6.735, 0.693, 24.8], [7.075, 2.352, 20.72], [6.738, 4.193, 24.81], [1.484, 0.691, 24.801], [4.912, 7.35, 17.619], [2.78, 9.434, 24.432], [4.609, 3.878, 13.395], [6.891, 5.757, 20.795], [9.506, 2.441, 23.041], [5.494, 0.91, 21.058], [3.819, 4.371, 17.523], [8.524, 0.981, 21.079], [9.177, 7.693, 24.853], [6.784, 5.94, 22.848], [4.436, 3.957, 19.362], [8.478, 2.571, 19.065], [6.78, 9.443, 22.843], [1.769, 6.007, 20.704], [0.206, 9.442, 19.174], [0.382, 4.163, 21.158], [5.655, 4.073, 21.222], [6.784, 2.45, 22.846], [2.914, 4.269, 20.712], [9.566, 4.23, 19.486], [1.532, 5.937, 22.848], [2.782, 2.437, 24.434], [6.736, 7.694, 24.802], [9.614, 0.878, 19.523], [8.371, 5.982, 19.327], [8.032, 9.44, 24.427], [4.252, 9.436, 23.041], [0.118, 0.691, 23.327], [8.033, 2.439, 24.431], [2.871, 7.668, 21.1], [8.033, 5.94, 24.434], [2.781, 5.935, 24.436], [0.117, 7.69, 23.328], [3.926, 7.687, 24.859], [4.702, 0.648, 19.21], [3.93, 4.186, 24.86], [0.303, 7.647, 21.073], [5.366, 7.688, 23.331], [0.486, 2.535, 19.114], [4.255, 5.938, 23.048], [3.351, 6.346, 17.028], [1.484, 7.687, 24.804], [0.121, 4.19, 23.331], [3.192, 2.043, 19.387], [1.591, 9.272, 20.721], [9.177, 0.688, 24.852], [9.504, 9.441, 23.035], [8.192, 4.134, 21.012], [3.925, 0.682, 24.854], [1.535, 2.447, 22.847], [5.97, 9.36, 19.075], [3.38, 9.673, 19.769], [0.795, 0.71, 21.066], [4.426, 7.797, 19.612], [5.371, 4.19, 23.335], [8.757, 5.836, 12.914], [1.721, 2.582, 20.72], [5.757, 2.447, 19.013], [4.257, 2.44, 23.047], [1.53, 9.438, 22.845], [9.18, 4.188, 24.854], [5.366, 0.688, 23.329], [5.644, 7.426, 21.147], [9.752, 7.57, 18.963], [1.488, 4.19, 24.809], [8.225, 8.612, 20.089], [9.505, 5.94, 23.044], [3.406, 1.785, 12.776], [0.053, 5.642, 16.399], [7.617, 6.286, 13.889], [2.846, 9.736, 16.43], [7.903, 8.159, 17.769], [7.494, 9.174, 18.85], [1.981, 2.746, 16.804], [7.155, 7.762, 13.697], [5.995, 4.065, 15.546], [6.646, 10.082, 12.779], [1.766, 0.278, 16.27], [3.178, 3.284, 13.137], [9.742, 4.519, 17.056], [5.261, 4.821, 14.522], [2.452, 8.36, 17.003], [8.047, 0.051, 18.459], [10.146, 7.011, 16.937], [8.009, 6.091, 15.277], [2.288, 3.492, 14.296], [6.315, 5.485, 13.46], [6.904, 5.86, 17.28], [1.542, 5.352, 16.613], [4.044, 10.4, 17.158], [0.404, 5.877, 19.225], [2.993, 6.399, 19.036]]}, "structure_after_r2SCAN": {"cell_angstrom": [10.5, 10.5, 30.0], "elements": "O O Si O O Si O Si Si O O O Si O O O O O O O O O O Si O O O O O Si Si O Si Si O O O O Si O O O O Si Si O Si Si Si O O Si Si O Si O O O Si O O O Si O Si O O Si O O O Si O O Hf O O O Hf O Hf O O O O O O Hf O O Hf O O O O O Hf O Hf O Hf O Hf O Hf Hf O Hf Hf Hf O Hf O O Hf O O Hf O Hf O Hf O O O O O O O O Hf Hf O Hf O O O O Hf O Hf O O O O P P P O P Sr O O O O P O P O O O O O O Sr O O O O", "tags": "1011100100000111101111000110011001011110001000101000001011010010000110101212212112111221121111211222112222122221212121221122122111121112222112121111111111111111111111111", "positions_angstrom": [[6.62, 7.756, 11.172], [4.267, 9.809, 8.748], [2.201, 0.737, 11.933], [10.056, 3.301, 13.593], [0.829, 1.598, 12.057], [1.011, 0.326, 6.7], [6.202, 9.382, 6.827], [7.774, 0.204, 11.929], [4.406, 6.244, 7.169], [1.91, 1.123, 5.599], [3.037, 5.492, 7.56], [6.726, 3.792, 5.14], [10.164, 8.204, 6.588], [1.015, 6.615, 10.091], [8.932, 0.904, 12.82], [2.232, 9.891, 12.786], [8.975, 3.074, 11.369], [7.624, 4.59, 7.558], [2.563, 8.552, 10.06], [3.296, 8.648, 14.872], [3.221, 3.568, 11.622], [2.464, 0.589, 10.349], [8.337, 10.475, 7.818], [10.288, 6.881, 9.129], [7.386, 8.302, 8.866], [1.905, 3.998, 9.359], [8.472, 9.609, 10.932], [5.408, 3.419, 7.421], [9.9, 5.67, 8.123], [3.089, 8.599, 13.308], [6.205, 8.353, 12.614], [10.489, 1.35, 7.406], [3.357, 1.663, 6.126], [2.212, 4.59, 10.854], [8.288, 2.269, 6.486], [0.97, 4.78, 11.936], [3.202, 5.896, 10.744], [0.547, 5.43, 14.62], [7.934, 8.187, 10.345], [9.252, 4.658, 5.636], [2.946, 2.609, 7.407], [0.332, 9.541, 5.974], [4.611, 8.355, 12.731], [2.288, 4.052, 7.735], [7.985, 3.82, 6.167], [8.599, 2.178, 9.122], [7.753, 2.656, 10.382], [4.647, 9.438, 7.206], [2.75, 9.941, 9.269], [0.233, 6.815, 5.953], [1.908, 10.267, 7.925], [6.268, 4.406, 8.411], [8.918, 1.454, 7.724], [4.84, 5.424, 5.803], [10.476, 4.833, 13.246], [10.433, 8.205, 8.202], [2.207, 7.466, 12.502], [6.657, 3.769, 9.866], [7.622, 9.087, 7.481], [9.107, 7.099, 10.232], [4.16, 0.255, 6.353], [5.475, 5.844, 8.378], [9.847, 2.19, 12.454], [4.175, 7.852, 6.959], [10.364, 5.351, 6.591], [8.543, 8.26, 6.428], [1.026, 4.237, 6.734], [2.288, 7.222, 10.899], [6.322, 4.437, 18.992], [4.233, 2.712, 5.209], [7.019, 1.379, 11.074], [5.255, 3.833, 5.825], [4.833, 5.113, 14.883], [7.333, -0.371, 24.621], [7.645, 1.305, 20.537], [7.336, 3.128, 24.63], [2.081, -0.373, 24.621], [5.504, 6.342, 17.481], [3.377, 8.369, 24.252], [5.11, 3.25, 13.168], [7.434, 4.683, 20.61], [10.103, 1.376, 22.862], [6.077, -0.117, 20.866], [4.333, 3.346, 17.285], [9.118, -0.037, 20.848], [9.774, 6.628, 24.673], [7.381, 4.875, 22.669], [5.01, 2.944, 19.152], [9.059, 1.598, 18.863], [7.378, 8.378, 22.664], [2.367, 4.961, 20.536], [0.759, 8.428, 19.057], [0.984, 3.118, 21.022], [6.204, 3.016, 21.022], [7.382, 1.385, 22.667], [3.497, 3.231, 20.524], [10.134, 3.21, 19.459], [2.129, 4.873, 22.669], [3.38, 1.372, 24.255], [7.333, 6.63, 24.622], [10.213, -0.136, 19.308], [8.978, 4.95, 19.251], [8.629, 8.375, 24.247], [4.849, 8.371, 22.862], [0.715, -0.374, 23.147], [8.63, 1.374, 24.251], [3.429, 6.653, 20.895], [8.63, 4.875, 24.254], [3.378, 4.87, 24.256], [0.715, 6.625, 23.148], [4.523, 6.622, 24.679], [5.273, -0.345, 19.026], [4.528, 3.121, 24.681], [0.882, 6.596, 20.899], [5.964, 6.623, 23.151], [1.069, 1.577, 18.943], [4.852, 4.873, 22.868], [3.942, 5.357, 16.906], [2.081, 6.622, 24.624], [0.718, 3.126, 23.152], [3.767, 1.036, 19.214], [2.165, 8.261, 20.561], [9.774, -0.377, 24.672], [10.101, 8.377, 22.856], [8.762, 3.074, 20.916], [4.522, -0.383, 24.674], [2.132, 1.382, 22.668], [6.529, 8.374, 18.905], [3.941, 8.693, 19.611], [1.369, -0.305, 20.876], [4.988, 6.833, 19.443], [5.969, 3.125, 23.155], [9.12, 5.776, 12.813], [2.318, 1.546, 20.557], [6.332, 1.413, 18.798], [4.854, 1.375, 22.868], [2.128, 8.374, 22.665], [9.777, 3.124, 24.675], [5.963, -0.377, 23.149], [6.202, 6.336, 20.917], [10.313, 6.568, 18.936], [2.085, 3.125, 24.629], [8.76, 7.64, 19.987], [10.102, 4.876, 22.865], [3.59, 1.416, 12.53], [0.603, 5.022, 16.198], [7.879, 6.036, 13.751], [3.213, 8.881, 16.505], [8.443, 7.095, 17.695], [8.058, 8.158, 18.717], [2.405, 1.897, 16.769], [7.195, 7.426, 13.556], [6.687, 3.35, 15.152], [6.708, 9.881, 12.815], [2.092, -0.623, 16.68], [3.587, 2.901, 12.975], [10.162, 3.894, 16.573], [5.836, 4.169, 14.283], [3.041, 7.431, 16.96], [8.634, -0.987, 18.274], [10.805, 6.318, 16.926], [8.263, 5.886, 15.144], [2.733, 3.124, 14.146], [6.769, 5.009, 13.234], [7.672, 4.75, 17.082], [2.052, 4.571, 16.363], [4.533, 9.52, 16.988], [0.99, 4.814, 19.055], [3.651, 5.3, 18.905]]}, "run_times": ["melt and quench of 2 cells with the learned potential PET-MAD, 64 runs (169 atoms): 3,320 to 8,867 s each on 4 vCPUs (AMD EPYC).", "r²SCAN relaxation, 127 runs (169 atoms): 142 to 1,340 s each on 16 vCPUs (AMD EPYC, Intel Xeon).", "HSE06 single point, 4 runs (169 atoms): 420 to 1,516 s each on 16 vCPUs (AMD EPYC, Intel Xeon)."]}